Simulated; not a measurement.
{"formula": "Ba2CoCuN", "space_group": "P4/mmm", "property": "magnetic ordering temperature, exchange couplings and magnons", "method": {"name": "r²SCAN linear response, with a classical Monte Carlo", "program": "The DFT code and UppASD 6.0.2"}, "notes": ["The spins are turned slightly, with all the electrons free to relax, and the energy is mapped on E = −Σ J e·e over pairs of unit vectors, so a positive J favours parallel spins.", "The Curie–Weiss temperature is much rougher than an ordering temperature, and can have the wrong sign where couplings compete.", "A coupling's neighbours are the number of such pairs that an atom of its first site has, on average.", "The remaining notes are on the crystal's structure and ground state.", "r²SCAN can give a metal moments that are too large, or that the real one lacks, and can choose the wrong order.", "r²SCAN puts the magnetic metals Cr, Fe and Co too low in energy beside many of their compounds, so this crystal's energy above the hull may be too high."], "caution": "Some of these results are doubtful; see the notes after them.", "values": {"neel_temperature_K": null, "mean_field_temperature_K": 1100, "curie_weiss_temperature_K": -921, "model_keeps_the_order": true, "magnon_bandwidth_meV": 607, "fastest_magnon_speed_km_per_s": 320, "slowest_magnon_speed_km_per_s": 59, "mean_spins_with_what_they_induce_μB": {"Co": 1.05}, "chief_couplings": [{"pair": "Co–Co", "distance_Å": 3.56, "neighbours": 2, "spins": "opposed", "J_meV": -127.3}, {"pair": "Co–Co", "distance_Å": 5.72, "neighbours": 4, "spins": "parallel", "J_meV": 2.8}, {"pair": "Co–Co", "distance_Å": 7.12, "neighbours": 2, "spins": "parallel", "J_meV": 8.2}]}, "structure": {"cell": {"a": 5.723, "c": 3.559}, "sites": [["Ba", "2e", 0, 0.5, 0.5], ["Co", "1a", 0, 0, 0], ["Cu", "1c", 0.5, 0.5, 0], ["N", "1b", 0, 0, 0.5]], "relaxed_in": "r²SCAN", "starting_structure": "a calculated one from the Alexandria database"}, "ground_state": {"method": "r²SCAN", "program": "dft", "energy_above_hull_meV_per_atom": 83, "magnetic_order": "antiferromagnetic"}, "notes_on_the_results": {"notes": ["In this calculation it is a metal.", "All of one atom's couplings add up to: Co +285 meV. In such a sum each counts as positive where it favours this order. The model fades them out between 12 and 24 Å, and each sum is of the faded ones, though the chief couplings are given whole. In the model, parallel spins lie 262 meV per spin above this order, with the structure held.", "In the model this order is stable against every small turn, so no spiral, canting or other order lies lower.", "In a classical Monte Carlo (UppASD) it orders at 292 K, against 1100 K in mean field. Its couplings of over a twentieth of the strongest join the spins only into chains. The Monte Carlo's figure then rests on what little holds the order together, and on the shape of the sample that was simulated, so it isn't given as a value. Whether and where the real crystal orders would also depend on quantum fluctuations and on the anisotropy, which is left out.", "The magnons are from linear spin-wave theory without anisotropy. The higher magnons would be broadened by the electrons' spin flips. The model holds these small moments at a fixed size, so its magnons may be far off.", "The response is on a k-mesh of 432 points, with a smearing of 0.1 eV.", "A metal's distant couplings converge slowly. In our test on 142 metals of up to 16 atoms, by the force theorem, a k-mesh 1.5 times as fine, with the couplings faded out by 36 Å, changed the mean-field temperature by a median 1%. It changed those stiffnesses and magnon speeds that we would give as values by a median 3%, and one in ten by over 14%, and it reversed the order's stability against small turns in 9 of the metals."]}, "run_times": {"this_property": ["r²SCAN single point (10 atoms, 64 k-points, spin-polarised, light settings): 5 s on 4 vCPUs (AMD EPYC).", "r²SCAN single point with exchange couplings (10 atoms, 432 k-points, spin-polarised): 5.2 min on 8 vCPUs (Intel Xeon).", "UppASD, classical Heisenberg Monte Carlo temperature scan with the model's ground state and spin waves (2 spins and 492 couplings per cell, supercells of some thousands of spins): 4.8 min on 2 vCPUs (AMD EPYC).", "Together these used 51 vCPU-minutes."]}}